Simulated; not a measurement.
{"formula": "BaSrMg2", "space_group": "Fm-3m", "property": "surface energy and work function", "of": {"face": "(1 1 1)", "terminations": ["Mg, with Ba at 1.24 Å beneath it as cut", "Sr, with Mg at 1.24 Å beneath it as cut"]}, "method": {"name": "r²SCAN on a slab", "program": "dft", "known_error": "In our r²SCAN tests, work functions were 0.2 eV too low on average and up to 0.7 (37 faces of 16 crystals), and five elements' mean surface energies within 21% of measurement; compounds' are untested."}, "notes": ["The surface stress is rough: in our test on one face of a metal, it went from 0.8 to 1.9 N/m with the mesh and the thickness.", "The cut breaks 12.6 Sr–Mg (3.71 Å), 9.4 Ba–Sr (4.29 Å) and 6.3 Ba–Mg (3.71 Å) bonds per nm², for the two new faces together.", "The slab's two sides differ, so its energy and stress are their means, and any pair of numbers is in the order of the terminations.", "The slab is bare and stoichiometric. A learned potential (PET-OMat) chose its cut and starting positions, from which r²SCAN relaxed it, with its middle held. A reconstruction may have been missed, and no other thickness was tried."], "structure": {"cell": {"a": 8.575}, "sites": [["Ba", "4a", 0, 0, 0], ["Sr", "4b", 0.5, 0.5, 0.5], ["Mg", "8c", 0.25, 0.25, 0.25]], "relaxed_in": "r²SCAN", "starting_structure": "a calculated one from the Alexandria database", "slab": {"atoms": 12, "thickness_A": 14.9, "surface_cell": {"a": 6.06, "b": 6.06, "gamma": 120.0}}}, "values": {"mean_surface_energy_J_per_m2": 0.56, "work_function_eV": [2.89, 2.48], "mean_tensile_surface_stress_averaged_over_directions_N_per_m": 0.1, "outer_atoms_move_out_from_slab_middle_A": [{"Mg": -0.56}, {"Sr": -0.03}]}, "ground_state": {"method": "r²SCAN", "program": "dft", "energy_above_hull_meV_per_atom": 38, "magnetic_order": "none"}, "notes_on_the_results": {"notes": ["Another cut of this face gives 0.53 J/m², as the mean of its two sides.", "Another cut of this face gives 0.59 J/m²."]}, "run_times": {"this_property": ["The learned potential PET-OMat, first guess at the structure, which DFT may not use (4 atoms): 6 s on 4 vCPUs (AMD EPYC).", "The learned potential PET-OMat, screening and relaxations of candidate slabs, 3 runs (at most 112 atoms): from 20 s (1 face) to 94 s (9 faces) on 16 vCPUs, summing to 2.3 min.", "r²SCAN relaxation in a fixed cell, 6 runs (cell with vacuum): from 22 s (12 atoms, 36 k-points, 4 steps) to 2.1 min (32 atoms, 18 k-points, 5 steps) on 16 vCPUs (Intel Xeon), summing to 5.0 min.", "r²SCAN single point, 6 runs: from 12 s (16 atoms, 81 k-points, cell with vacuum) to 58 s (32 atoms, 45 k-points, cell with vacuum) on 16 vCPUs, summing to 3.4 min.", "r²SCAN single point, 5 runs: from 50 s (4 atoms, 1,134 k-points) to 94 s (4 atoms, 1,386 k-points) on 4 vCPUs (Intel Xeon), summing to 5.3 min.", "Together these used 3.2 vCPU-hours.", "These runs were for 6 cuts of its faces together."]}}